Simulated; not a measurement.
{"formula": "BaHgSiS4", "space_group": "Ama2", "property": "relaxed structure and formation energy", "method": {"name": "r²SCAN+rVV10", "program": "dft"}, "notes": ["A learned potential took the relaxation's first steps, and DFT finished it. No distortion of lower symmetry was looked for, except any that an order of spins or orbitals brings, so the crystal may be unstable against one.", "The values with spin–orbit coupling rest on a further run, with no atom moved. All the others leave it out.", "The hull is built from a list of measured and predicted phases of these elements, in the same method. Most of those were relaxed by a learned potential and then loosely by DFT, which in a few left the potential's cell as it was.", "A label such as S1 counts that element's sites, in the structure's order.", "Our list of phases has no other structure of this formula, so none was compared.", "The gap in r²SCAN+rVV10 is typically 20 to 30% too narrow, by our tests."], "structure": {"cell": {"a": 10.734, "b": 10.487, "c": 6.416}, "sites": [["Ba", "4a", 0, 0, 0], ["Hg", "4b", 0.25, 0.1753, 0.4373], ["Si", "4b", 0.25, 0.2874, 0.9787], ["S", "4b", 0.25, 0.112, 0.8009], ["S", "4b", 0.25, 0.4368, 0.7608], ["S", "8c", 0.0903, 0.2787, 0.1776]], "relaxed_in": "r²SCAN+rVV10", "before_relaxation": {"source": "a calculated one, made by putting other elements into a structure from the Materials Project or the Crystallography Open Database and relaxing it with the learned potential PET-OMat", "space_group": "Ama2", "cell": {"a": 10.991, "b": 10.703, "c": 6.46}, "sites": [["Ba", "4a", 0, 0, 0], ["Hg", "4b", 0.25, 0.1673, 0.4368], ["Si", "4b", 0.25, 0.2858, 0.9841], ["S", "4b", 0.25, 0.1127, 0.8065], ["S", "4b", 0.25, 0.4331, 0.765], ["S", "8c", 0.0928, 0.2751, 0.1822]]}}, "values": {"formation_energy_eV_per_atom": -1.202, "energy_above_hull_meV_per_atom": 0, "cohesive_energy_eV_per_atom": 4.07, "band_gap_eV": 2.52, "gap_is_direct": false, "least_direct_gap_eV": 2.6, "density_g_per_cm3": 4.55, "volume_Å3_per_atom": 25.79, "magnetic_order": "none", "formation_energy_with_spin_orbit_eV_per_atom": -1.204, "band_gap_with_spin_orbit_eV": 2.51, "least_direct_gap_with_spin_orbit_eV": 2.59, "dimensions_of_bonding": 3, "is_polar": true, "nearest_neighbours_Å": {"Si–S": 2.1, "Hg–S": 2.43, "Ba–S": 3.2}, "neighbours": {"Ba": "8 S at 3.20 to 3.28 Å", "Hg": "4 S (1 at 2.43, 2 at 2.62 and 1 at 2.75 Å) [HgS₄, with angles of 82, 97, 98 and 136°]", "Si": "4 S (1 at 2.10, 2 at 2.14 and 1 at 2.16 Å) [SiS₄ tetrahedron, angles 106 to 115°]", "S1": "1 Si at 2.16 Å, 1 Hg at 2.43 Å (Si–S–Hg 106°) and 2 Ba at 3.20 Å", "S2": "1 Si at 2.10 Å, 1 Hg at 2.75 Å (Si–S–Hg 114°) and 2 Ba at 3.23 Å", "S3": "1 Si at 2.14 Å, 1 Hg at 2.62 Å (Si–S–Hg 83°) and 2 Ba at 3.26 and 3.28 Å"}, "shortest_distances_of_other_pairs_Å": {"Hg–Si": 3.17}, "lowest_mixture_of_other_formulas": [{"formula": "BaSi2S5", "space_group": "Fd-3m", "share_of_atoms": 0.381, "formation_energy_eV_per_atom": -1.289, "structure_is_by_analogy": true}, {"formula": "Ba2SiS4", "space_group": "P2_1/m", "share_of_atoms": 0.333, "formation_energy_eV_per_atom": -1.919, "structure_is_by_analogy": true}, {"formula": "HgS", "space_group": "P3_221", "share_of_atoms": 0.286, "formation_energy_eV_per_atom": -0.242, "structure_is_from": "the Materials Project"}], "energy_above_that_mixture_meV_per_atom": -2}, "notes_on_the_results": {"notes": ["Through its 8 S, Ba shares edges with 2 Ba, 2 Hg and 2 Si, and corners with 4 Ba, 4 Hg and 4 Si. Through its 4 S, Hg shares edges with 2 Ba and 1 Si, and corners with 4 Ba and 2 Si. Through its 4 S, Si shares edges with 2 Ba and 1 Hg, and corners with 4 Ba and 2 Hg.", "The formation energy is relative to bcc Ba, solid Hg, diamond Si and orthorhombic S₈.", "The relaxed crystal is itself among the listed phases, one built by analogy with a form of BaHgSnS₄.", "No moments survive from a start with parallel spins.", "The band gap is indirect, from the zone-boundary point k = (0, 1, 0) to the zone-boundary point k = (0, 0.5, 0.5). The least direct gap lies at the zone-boundary point k = (0, 1, 0). Here k is in the reciprocal axes of the conventional cell."], "on_the_method": {"known_error": "On compounds with a large volume per atom in our tests, it missed measured formation enthalpies by 0.06 eV per atom and volumes by 1.7% on average. Its competing phases and elements may have used any of our builds. Put on one zero, their energies agreed within 0.13 meV per atom in nine of ten, but about one magnetic run in fifty ended in another state."}}, "run_times": {"relaxation_and_ground_state": ["The learned potential PET-MAD, first guess at the structure, which DFT may not use (14 atoms): 10 s on 4 vCPUs (AMD EPYC).", "r²SCAN+rVV10 single point, 3 runs (14 atoms): from 10 s (18 k-points) to 53 s (108 k-points) on 4 vCPUs (Intel Xeon), summing to 1.7 min.", "r²SCAN+rVV10 relaxation (14 atoms, 32 k-points, 6 steps): 12 s on 16 vCPUs (Intel Xeon).", "r²SCAN+rVV10 single point with band energies (14 atoms, 32 k-points, bands at 54 k-points): 22 s on 16 vCPUs (Intel Xeon).", "r²SCAN+rVV10 single point with band energies (14 atoms, 32 k-points, bands at 23 k-points): 45 s on 4 vCPUs (Intel Xeon).", "r²SCAN+rVV10+SOC single point with band energies (14 atoms, 18 k-points, bands at 9 k-points): 14 s on 16 vCPUs (Intel Xeon).", "Together these used 23 vCPU-minutes."]}}